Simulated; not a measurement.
{"formula": "TlAuBr6", "space_group": "P-1", "property": "electric field gradients and quadrupole couplings", "method": {"name": "r²SCAN+rVV10", "program": "dft", "known_error": "These runs use's own PAW data, which differ from the ground state's."}, "notes": ["The gradients are for atoms at rest. Vzz is the tensor's principal value of largest size. A coupling is the size of eQVzz/h, for the isotope's tabulated quadrupole moment Q (Stone, IAEA, INDC(NDS)-0833, 2021). A site's number counts its element's sites in the structure's order.", "Spin–orbit coupling is left out, which can move the gradients at and beside Tl and Au. In our tests it moved some heavy elements' by next to nothing, and Bi's in Bi₂Se₃ by over half.", "We haven't compared a gradient at Tl with measurement, so the known error doesn't cover it.", "The remaining notes are on the crystal's structure and ground state.", "In our tests on compounds of Rh, Ir, Pd, Pt or Au with oxygen or a halogen, the gap in r²SCAN+rVV10 was typically 30 to 50% narrower than HSE06's, which may itself be too wide."], "values": {"sites": {"Tl": {"Vzz_1e21_V_per_m2": -54.5, "asymmetry": 0.2}, "Au": {"Vzz_1e21_V_per_m2": 6.5, "asymmetry": 0.06, "Vzz_axis": "at 89° to its shortest bond (to Br)", "isotope": "197Au", "quadrupole_coupling_size_MHz": 86.0, "highest_NQR_line_MHz": 43.0}, "Br1": {"Vzz_1e21_V_per_m2": 63.2, "asymmetry": 0.09, "isotope": "79Br", "quadrupole_coupling_size_MHz": 472, "highest_NQR_line_MHz": 236}, "Br2": {"Vzz_1e21_V_per_m2": 56.6, "asymmetry": 0.32, "isotope": "79Br", "quadrupole_coupling_size_MHz": 423, "highest_NQR_line_MHz": 215}, "Br3": {"Vzz_1e21_V_per_m2": 53.0, "asymmetry": 0.56, "isotope": "79Br", "quadrupole_coupling_size_MHz": 395, "highest_NQR_line_MHz": 208}}}, "structure": {"cell": {"a": 5.97, "b": 7.262, "c": 6.633, "alpha": 68.25, "beta": 72.52, "gamma": 81.96}, "sites": [["Tl", "1a", 0, 0, 0], ["Au", "1e", 0.5, 0.5, 0], ["Br", "2i", 0.0884, 0.7963, 0.3695], ["Br", "2i", 0.2632, 0.3807, 0.8298], ["Br", "2i", 0.4373, 0.8372, 0.7535]], "relaxed_in": "r²SCAN+rVV10", "starting_structure": "a calculated one from the Alexandria database"}, "ground_state": {"method": "r²SCAN+rVV10", "program": "dft", "energy_above_hull_meV_per_atom": 33, "magnetic_order": "none"}, "notes_on_the_results": {"notes": ["By Löwdin's projections in the DFT code, Au's d orbitals hold 9.37 electrons, and dxy + dx²−y² − (dxz + dyz)/2 − dz² is −0.49, with z along the axis of Vzz. These counts move charge from anions to cations, so they compare only between sites with like neighbours, and to about 0.03 electron. A positive imbalance makes Vzz more positive, but uneven p orbitals, which aren't counted, often outweigh it.", "The gradient at Au is less sure than the known error says. Those of linear gold(I) were 11 to 38% too small, and those of square-planar gold(III) up to 1.9 mm/s off, most of all where the measured one is near zero."]}, "run_times": {"this_property": ["r²SCAN+rVV10 single point with electric field gradients (8 atoms, 168 k-points): 36 s on 4 vCPUs (Intel Xeon).", "r²SCAN+rVV10 single point (8 atoms, 168 k-points): 14 s on 16 vCPUs (Intel Xeon).", "Together these used 6.1 vCPU-minutes."]}}